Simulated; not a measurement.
{"material": "Y₃Si₅ on CdSe(0001)", "family": "semiconductors under one contact", "design": {"semiconductor": "CdSe", "face": "(0001)", "contact": "Y3Si5"}, "name": "Y₃Si₅ on CdSe(0001)", "semiconductor": "CdSe", "semiconductor_face": "(0001)", "contact": "Y3Si5", "contact_structure": "AlB₂ type with ordered vacancies", "contact_space_group": "P-62m", "spin": "none, so any magnetic order is left out", "terminating_element": null, "segregated_element": null, "method": "Periodic cells of alternating semiconductor and contact, each with two interfaces and its own orientation of the contact, which takes the strain. The learned potential PET-MAD chose each cell's endings and arrangement. Our DFT code then relaxed all but the semiconductor's middle in r²SCAN (PAW, 480 eV). A barrier joins r²SCAN's Fermi level to the bulk's HSE06 band edges through the electrostatic potential in that middle, with spin–orbit coupling in the valence edge. It is the named face's, and the interface energy is the mean of that face's and the opposite one's. The interface energy is against the bulk semiconductor and the strained contact, whose strain energy is the learned potential's, at the chemical potentials given, and against the pure element for any added atoms. A relaxation has settled once its forces are under 0.12 eV/Å and the next step promises under 0.03 eV, or once they are under 0.35 eV/Å and two steps have gained under 0.03 eV.", "check_against_measurements": {"summary": "The calculated electron barriers were compared with 84 published values, for cleanly laid metals and a few silicides on 16 semiconductors, and their difference between two semiconductors under one contact was 0.42 eV off (root mean square), or 0.38 eV without two partly finished cases. Diamond, SiC, GaN and ZnO were then set aside, as their barriers had been 0.6 to 1.2 eV off in separate checks of changing the contact, and on the other eleven it was 0.30 eV off, against 0.58 eV for predicting none, with barriers that were 0.16 eV too low on average, and nearly 0.4 eV on ZnS, ZnTe and CdTe. The difference between two contacts on one III–V crystal was worse than predicting none, and so was that between two nitrides or other such compounds on Si or Ge. On Ge, counting a later comparison, six of the seven contacts that were calculated under 0.35 eV measure 0.49 to 0.60. The ordered alloys, InAs, GaSb, AlSb, AlP, BP, BAs, BeTe, CdSe, the polar faces of CdS, compound contacts on any of these but Si and Ge, hole barriers, interface energies and the effect of changing the face are unchecked.", "properties": {"electron barrier": {"bar": "missed, with an error in a change of 0.42 eV, against a bar of 0.40 and 1.50 for predicting no change, once two partly finished cases are counted", "least_change_taken_as_resolved": "0.45 eV"}}, "failed": {"a barrier's change between two contacts on one III–V crystal": "an error in a change of 0.22 eV, against a bar of 0.40 and 0.17 for predicting no change", "a barrier's change between two nitrides or other such compounds on Si or Ge": "an error in a change of 0.36 eV, against a bar of 0.40 and 0.26 for predicting no change"}}, "notes": ["on this polar face the barrier is rough, as the potential's slope in the semiconductor's middle is followed in a straight line to the face", "every interface is clean and at 0 K; the search lets the outer 3 to 4 Å of each crystal mix, which for a reactive metal can take up most or all of the contact, as that may be only 11 Å thick", "the search is short and can miss the lowest arrangement, and the barriers have no image lowering or band bending", "the k-mesh is shifted to leave out the zone's centre, so states at a band's very edge aren't sampled; a negative barrier means that the Fermi level lies in the band, and its size is rough", "VASP supplied the band edges' small steps from the k-mesh to the true extrema, and the spin–orbit shift", "the search could add or remove outer atoms, so the element that meets the contact needn't be the one that usually ends this face"], "caution": "Some of these results are doubtful; see the notes after them.", "electron_barrier_eV": 0.33, "hole_barrier_eV": 1.08, "hse06_band_gap_eV": 1.41, "interface_energy_J_per_m2": -1.17, "values_are": "means over the cells", "cells_without_a_result": 0, "barrier_standard_error_eV": 0.14, "barrier_standard_error_is": "from the 0.14 eV by which such a contact's cells usually scatter", "chemical_potentials_against_the_elements_eV": {"Cd": -0.76, "Se": -0.76, "Y": -0.96, "Si": -0.58}, "cells": [{"contact_face": "(0001)", "contact_strains_percent": [-0.0, -0.0], "area_angstrom2": 114.5, "formula": "Cd49Se57Si45Y38", "electron_barrier_eV": 0.33, "hole_barrier_eV": 1.08, "interface_energy_J_per_m2": -1.17, "rough_electron_barrier_at_the_opposite_face_eV": -0.7, "depth_of_the_deepest_atom_whose_bonding_differs_from_the_bulks_angstrom": 4.5, "k_mesh": [4, 4, 1], "largest_force_eV_per_angstrom": 0.069, "relaxation_settled": true, "thickest_mixed_layer_angstrom": 1.8, "contact_atoms": 83, "contact_atoms_over_3.6_angstrom_from_the_semiconductors": 63, "structure_from_the_learned_potential": {"lattice_angstrom": [[-2.173, 11.292, 0.0], [-8.692, -7.528, 0.0], [-0.974, -7.227, 41.643]], "species": ["Si", "Si", "Si", "Si", "Si", "Si", "Si", "Si", "Si", "Si", "Si", "Si", "Si", "Si", "Si", "Y", "Y", "Y", "Y", "Y", "Y", "Y", "Y", "Y", "Se", "Se", "Se", "Se", "Se", "Se", "Se", "Cd", "Cd", "Y", "Y", "Cd", "Cd", "Cd", "Cd", "Cd", "Se", "Se", "Se", "Se", "Se", "Se", "Se", "Cd", "Cd", "Cd", "Cd", "Cd", "Cd", "Cd", "Se", "Se", "Se", "Se", "Se", "Se", "Se", "Cd", "Cd", "Cd", "Cd", "Cd", "Cd", "Cd", "Se", "Se", "Se", "Se", "Se", "Se", "Se", "Cd", "Cd", "Cd", "Cd", "Cd", "Cd", "Cd", "Se", "Se", "Se", "Se", "Se", "Se", "Se", "Cd", "Cd", "Cd", "Cd", "Cd", "Cd", "Cd", "Se", "Se", "Se", "Se", "Se", "Se", "Se", "Cd", "Cd", "Cd", "Cd", "Cd", "Cd", "Cd", "Se", "Se", "Se", "Se", "Se", "Se", "Se", "Cd", "Cd", "Cd", "Cd", "Cd", "Cd", "Cd", "Se", "Se", "Se", "Se", "Se", "Se", "Se", "Se", "Y", "Y", "Y", "Y", "Y", "Y", "Y", "Y", "Y", "Si", "Si", "Si", "Si", "Si", "Si", "Si", "Si", "Si", "Si", "Si", "Si", "Si", "Si", "Si", "Y", "Y", "Y", "Y", "Y", "Y", "Y", "Y", "Y", "Si", "Si", "Si", "Si", "Si", "Si", "Si", "Si", "Si", "Si", "Si", "Si", "Si", "Si", "Si", "Y", "Y", "Y", "Y", "Y", "Y", "Y", "Y", "Y"], "cartesian_positions_angstrom": [[-4.838, 4.728, -17.74], [-6.318, -5.31, -17.729], [-6.196, 6.728, -17.716], [-0.552, -0.299, -17.707], [-1.955, 7.219, -17.7], [-4.078, 0.923, -17.693], [-8.363, 0.449, -17.677], [-9.053, 3.638, -17.696], [-5.825, 2.531, -17.688], [-7.04, -1.565, -17.66], [-1.809, 1.742, -17.651], [-2.441, 4.874, -17.647], [-3.764, 8.812, -17.636], [-8.12, -3.722, -17.631], [-4.627, -1.436, -17.619], [-7.022, 4.306, -15.833], [-6.264, 0.512, -15.626], [-3.42, 3.065, -15.613], [-4.144, 6.765, -15.626], [-10.005, 1.767, -15.618], [-5.631, -3.29, -15.609], [-2.658, -0.68, -15.576], [-9.207, -1.915, -15.577], [-8.406, -5.805, -15.558], [-7.756, 2.342, -13.916], [-4.089, 1.031, -13.797], [-1.155, 3.484, -13.824], [-0.503, -0.346, -13.798], [-3.456, -2.792, -13.779], [-2.064, 7.19, -13.718], [-7.025, -1.616, -13.554], [-5.156, 4.612, -13.454], [-7.85, 5.675, -13.216], [-8.566, 0.308, -12.236], [-4.708, -0.938, -12.078], [-7.581, -4.045, -11.905], [-3.139, 3.858, -11.803], [-7.972, -6.792, -11.707], [-5.627, 6.374, -11.416], [-6.073, 1.878, -11.313], [-8.767, 0.026, -9.441], [-4.279, -0.023, -9.427], [-6.525, -3.578, -9.412], [-4.365, 7.526, -9.378], [-2.09, 3.724, -9.368], [-10.819, 3.746, -9.281], [-6.489, 3.794, -9.328], [-8.573, -5.017, -8.376], [-2.222, 6.22, -8.41], [-6.547, -1.131, -8.376], [-8.617, 2.529, -8.376], [-2.164, -1.277, -8.384], [-4.295, 2.595, -8.366], [-6.568, 6.341, -8.353], [-8.692, -5.018, -5.757], [-2.173, 6.273, -5.757], [-6.519, -1.255, -5.757], [-8.692, 2.509, -5.757], [-2.173, -1.255, -5.757], [-4.346, 2.509, -5.757], [-6.519, 6.273, -5.757], [-6.519, -3.764, -4.877], [-8.692, 0.0, -4.877], [-4.346, 0.0, -4.877], [-6.519, 3.764, -4.877], [0.0, 0.0, -4.877], [-2.173, 3.764, -4.877], [-4.346, 7.528, -4.877], [-6.519, -3.764, -2.212], [-8.692, 0.0, -2.212], [-4.346, 0.0, -2.212], [-6.519, 3.764, -2.212], [0.0, 0.0, -2.212], [-2.173, 3.764, -2.212], [-4.346, 7.528, -2.212], [-8.692, -5.018, -1.332], [-2.173, 6.273, -1.332], [-6.519, -1.255, -1.332], [-8.692, 2.509, -1.332], [-2.173, -1.255, -1.332], [-4.346, 2.509, -1.332], [-6.519, 6.273, -1.332], [-8.692, -5.018, 1.332], [-2.173, 6.273, 1.332], [-6.519, -1.255, 1.332], [-8.692, 2.509, 1.332], [-2.173, -1.255, 1.332], [-4.346, 2.509, 1.332], [-6.519, 6.273, 1.332], [-6.519, -3.764, 2.212], [-8.692, 0.0, 2.212], [-4.346, 0.0, 2.212], [-6.519, 3.764, 2.212], [0.0, 0.0, 2.212], [-2.173, 3.764, 2.212], [-4.346, 7.528, 2.212], [-6.519, -3.764, 4.877], [-8.692, 0.0, 4.877], [-4.346, 0.0, 4.877], [-6.519, 3.764, 4.877], [0.0, 0.0, 4.877], [-2.173, 3.764, 4.877], [-4.346, 7.528, 4.877], [-8.692, -5.018, 5.757], [-2.173, 6.273, 5.757], [-6.519, -1.255, 5.757], [-8.692, 2.509, 5.757], [-2.173, -1.255, 5.757], [-4.346, 2.509, 5.757], [-6.519, 6.273, 5.757], [-8.704, -5.023, 8.594], [-2.176, 6.261, 8.402], [-6.493, -1.182, 8.416], [-8.646, 2.43, 8.418], [-2.164, -1.264, 8.4], [-4.442, 2.491, 8.415], [-6.53, 6.276, 8.401], [-4.348, 7.517, 9.23], [-2.129, 11.2, 9.253], [-2.287, 3.765, 9.257], [-6.477, -3.689, 9.254], [-4.319, 0.019, 9.367], [-6.571, 3.771, 9.382], [-8.678, -0.046, 9.404], [-3.52, 3.75, 11.768], [-7.343, 4.96, 11.767], [-9.392, -1.299, 11.771], [-2.95, 0.052, 11.771], [-10.251, 2.614, 11.772], [-5.904, -2.648, 11.775], [-6.562, 1.236, 11.836], [-4.384, 7.512, 11.914], [-5.798, 3.369, 13.455], [-8.789, 0.834, 13.464], [-5.102, -0.487, 13.462], [-2.87, 5.803, 13.499], [-6.623, 7.05, 13.498], [-3.667, 9.684, 13.496], [-2.363, 2.047, 13.598], [-9.364, 4.472, 13.6], [-7.959, -2.801, 13.599], [-7.794, 2.669, 15.581], [-4.696, 1.587, 15.58], [-3.456, -2.364, 15.587], [-2.528, 7.876, 15.586], [-1.248, 3.886, 15.587], [-6.909, -4.693, 15.586], [-7.181, -0.536, 15.614], [-0.642, 0.771, 15.616], [-4.985, 5.747, 15.618], [-3.659, 3.758, 15.682], [-10.197, 2.513, 15.684], [-7.263, 5.007, 15.684], [-5.845, -2.529, 15.684], [-9.455, -1.271, 15.688], [-2.922, -0.025, 15.687], [-5.041, -0.452, 17.721], [-9.384, 4.574, 17.722], [-2.866, 5.831, 17.732], [-6.62, 7.125, 17.731], [-8.802, 0.857, 17.72], [-2.275, 2.107, 17.722], [-8.014, -2.957, 17.724], [-3.672, 9.585, 17.73], [-5.838, 3.317, 17.718], [-6.052, -2.262, 19.799], [-10.404, 2.769, 19.8], [-3.887, 4.017, 19.8], [-8.839, -5.356, 19.81], [-4.492, 7.198, 19.799], [-6.676, 0.913, 19.797], [-6.556, -4.615, 19.802], [-2.212, 7.942, 19.801], [-4.393, 1.663, 19.79], [-3.652, -2.102, 19.803], [-7.998, 2.915, 19.797], [-1.481, 4.17, 19.798], [-2.594, 0.058, 19.798], [-6.93, 5.074, 19.803], [-9.111, -1.192, 19.802], [-5.03, -0.442, 21.871], [-9.369, 4.556, 21.889], [-2.87, 5.83, 21.876], [-6.61, 7.123, 21.882], [-8.812, 0.868, 21.885], [-2.295, 2.107, 21.87], [-8.01, -2.954, 21.876], [-3.656, 9.611, 21.89], [-5.844, 3.308, 21.88]]}, "structure_relaxed_in_r2scan": {"lattice_angstrom": [[-2.173, 11.292, 0.0], [-8.692, -7.528, 0.0], [-0.978, -7.248, 41.631]], "species": ["Si", "Si", "Si", "Si", "Si", "Si", "Si", "Si", "Si", "Si", "Si", "Si", "Si", "Si", "Si", "Y", "Y", "Y", "Y", "Y", "Y", "Y", "Y", "Y", "Se", "Se", "Se", "Se", "Se", "Se", "Se", "Cd", "Cd", "Y", "Y", "Cd", "Cd", "Cd", "Cd", "Cd", "Se", "Se", "Se", "Se", "Se", "Se", "Se", "Cd", "Cd", "Cd", "Cd", "Cd", "Cd", "Cd", "Se", "Se", "Se", "Se", "Se", "Se", "Se", "Cd", "Cd", "Cd", "Cd", "Cd", "Cd", "Cd", "Se", "Se", "Se", "Se", "Se", "Se", "Se", "Cd", "Cd", "Cd", "Cd", "Cd", "Cd", "Cd", "Se", "Se", "Se", "Se", "Se", "Se", "Se", "Cd", "Cd", "Cd", "Cd", "Cd", "Cd", "Cd", "Se", "Se", "Se", "Se", "Se", "Se", "Se", "Cd", "Cd", "Cd", "Cd", "Cd", "Cd", "Cd", "Se", "Se", "Se", "Se", "Se", "Se", "Se", "Cd", "Cd", "Cd", "Cd", "Cd", "Cd", "Cd", "Se", "Se", "Se", "Se", "Se", "Se", "Se", "Se", "Y", "Y", "Y", "Y", "Y", "Y", "Y", "Y", "Y", "Si", "Si", "Si", "Si", "Si", "Si", "Si", "Si", "Si", "Si", "Si", "Si", "Si", "Si", "Si", "Y", "Y", "Y", "Y", "Y", "Y", "Y", "Y", "Y", "Si", "Si", "Si", "Si", "Si", "Si", "Si", "Si", "Si", "Si", "Si", "Si", "Si", "Si", "Si", "Y", "Y", "Y", "Y", "Y", "Y", "Y", "Y", "Y"], "cartesian_positions_angstrom": [[-4.823, 4.728, -17.743], [-6.334, -5.297, -17.734], [-6.209, 6.688, -17.737], [-0.545, -0.316, -17.707], [-1.977, 7.246, -17.7], [-4.1, 0.932, -17.706], [-8.379, 0.423, -17.681], [-9.06, 3.657, -17.694], [-5.814, 2.551, -17.697], [-7.02, -1.55, -17.682], [-1.828, 1.698, -17.678], [-2.446, 4.904, -17.655], [-3.787, 8.823, -17.64], [-8.097, -3.694, -17.628], [-4.628, -1.406, -17.622], [-7.018, 4.344, -15.871], [-6.234, 0.501, -15.656], [-3.444, 3.043, -15.672], [-4.117, 6.75, -15.665], [-10.027, 1.78, -15.634], [-5.652, -3.267, -15.664], [-2.646, -0.645, -15.597], [-9.192, -1.872, -15.606], [-8.411, -5.817, -15.62], [-7.736, 2.377, -13.924], [-4.083, 1.027, -13.794], [-1.179, 3.493, -13.858], [-0.488, -0.333, -13.788], [-3.461, -2.836, -13.802], [-2.054, 7.182, -13.72], [-7.036, -1.612, -13.554], [-5.178, 4.576, -13.444], [-7.878, 5.752, -13.288], [-8.554, 0.339, -12.27], [-4.7, -0.969, -12.122], [-7.745, -4.044, -12.024], [-3.173, 3.784, -11.804], [-7.996, -6.775, -11.696], [-5.774, 6.334, -11.386], [-5.986, 1.89, -11.303], [-8.747, 0.008, -9.436], [-4.263, -0.029, -9.422], [-6.487, -3.592, -9.449], [-4.352, 7.506, -9.372], [-2.06, 3.714, -9.342], [-10.824, 3.744, -9.241], [-6.497, 3.772, -9.272], [-8.537, -5.004, -8.4], [-2.21, 6.225, -8.431], [-6.525, -1.154, -8.403], [-8.63, 2.5, -8.389], [-2.154, -1.306, -8.405], [-4.278, 2.579, -8.386], [-6.566, 6.344, -8.362], [-8.692, -5.018, -5.757], [-2.173, 6.273, -5.757], [-6.519, -1.255, -5.757], [-8.692, 2.509, -5.757], [-2.173, -1.255, -5.757], [-4.346, 2.509, -5.757], [-6.519, 6.273, -5.757], [-6.519, -3.764, -4.877], [-8.692, 0.0, -4.877], [-4.346, 0.0, -4.877], [-6.519, 3.764, -4.877], [0.0, 0.0, -4.877], [-2.173, 3.764, -4.877], [-4.346, 7.528, -4.877], [-6.519, -3.764, -2.212], [-8.692, 0.0, -2.212], [-4.346, 0.0, -2.212], [-6.519, 3.764, -2.212], [0.0, 0.0, -2.212], [-2.173, 3.764, -2.212], [-4.346, 7.528, -2.212], [-8.692, -5.018, -1.332], [-2.173, 6.273, -1.332], [-6.519, -1.255, -1.332], [-8.692, 2.509, -1.332], [-2.173, -1.255, -1.332], [-4.346, 2.509, -1.332], [-6.519, 6.273, -1.332], [-8.692, -5.018, 1.332], [-2.173, 6.273, 1.332], [-6.519, -1.255, 1.332], [-8.692, 2.509, 1.332], [-2.173, -1.255, 1.332], [-4.346, 2.509, 1.332], [-6.519, 6.273, 1.332], [-6.519, -3.764, 2.212], [-8.692, 0.0, 2.212], [-4.346, 0.0, 2.212], [-6.519, 3.764, 2.212], [0.0, 0.0, 2.212], [-2.173, 3.764, 2.212], [-4.346, 7.528, 2.212], [-6.519, -3.764, 4.877], [-8.692, 0.0, 4.877], [-4.346, 0.0, 4.877], [-6.519, 3.764, 4.877], [0.0, 0.0, 4.877], [-2.173, 3.764, 4.877], [-4.346, 7.528, 4.877], [-8.692, -5.018, 5.757], [-2.173, 6.273, 5.757], [-6.519, -1.255, 5.757], [-8.692, 2.509, 5.757], [-2.173, -1.255, 5.757], [-4.346, 2.509, 5.757], [-6.519, 6.273, 5.757], [-8.704, -5.022, 8.583], [-2.169, 6.281, 8.38], [-6.492, -1.183, 8.399], [-8.648, 2.429, 8.397], [-2.187, -1.262, 8.379], [-4.443, 2.496, 8.396], [-6.521, 6.258, 8.38], [-4.35, 7.519, 9.267], [-2.147, 11.185, 9.268], [-2.288, 3.79, 9.276], [-6.454, -3.698, 9.278], [-4.341, 0.035, 9.423], [-6.573, 3.746, 9.433], [-8.659, -0.034, 9.452], [-3.518, 3.735, 11.735], [-7.349, 4.972, 11.738], [-9.396, -1.308, 11.742], [-2.933, 0.054, 11.746], [-10.241, 2.621, 11.738], [-5.907, -2.634, 11.741], [-6.561, 1.235, 11.841], [-4.386, 7.501, 11.924], [-5.781, 3.395, 13.444], [-8.805, 0.83, 13.467], [-5.088, -0.506, 13.468], [-2.85, 5.784, 13.504], [-6.647, 7.051, 13.503], [-3.654, 9.7, 13.496], [-2.407, 2.035, 13.623], [-9.324, 4.43, 13.622], [-7.938, -2.751, 13.624], [-7.812, 2.694, 15.574], [-4.667, 1.595, 15.57], [-3.464, -2.36, 15.564], [-2.527, 7.871, 15.564], [-1.257, 3.905, 15.546], [-6.9, -4.69, 15.546], [-7.189, -0.564, 15.625], [-0.651, 0.736, 15.595], [-4.986, 5.745, 15.62], [-3.647, 3.765, 15.659], [-10.19, 2.498, 15.662], [-7.268, 5.02, 15.663], [-5.831, -2.536, 15.661], [-9.468, -1.264, 15.666], [-2.932, -0.03, 15.664], [-5.049, -0.451, 17.708], [-9.38, 4.572, 17.7], [-2.879, 5.836, 17.723], [-6.604, 7.123, 17.722], [-8.792, 0.854, 17.709], [-2.274, 2.108, 17.702], [-8.012, -2.958, 17.694], [-3.672, 9.575, 17.717], [-5.833, 3.32, 17.704], [-6.059, -2.28, 19.783], [-10.413, 2.757, 19.781], [-3.887, 4.001, 19.789], [-8.824, -5.308, 19.79], [-4.472, 7.253, 19.788], [-6.651, 0.978, 19.787], [-6.535, -4.616, 19.784], [-2.19, 7.943, 19.79], [-4.364, 1.662, 19.777], [-3.669, -2.088, 19.788], [-8.019, 2.932, 19.784], [-1.498, 4.183, 19.779], [-2.592, 0.044, 19.782], [-6.939, 5.061, 19.79], [-9.12, -1.21, 19.782], [-5.046, -0.444, 21.857], [-9.393, 4.559, 21.871], [-2.88, 5.833, 21.861], [-6.599, 7.12, 21.865], [-8.795, 0.856, 21.869], [-2.273, 2.097, 21.856], [-8.015, -2.96, 21.867], [-3.657, 9.601, 21.881], [-5.843, 3.303, 21.871]]}}], "notes_on_the_results": {"notes": ["in cell 1 the two interfaces together are rich in the semiconductor's anions, as the search could choose among a face's endings and add atoms; a real contact with fewer to draw on could have another barrier", "the chemical potentials given are in the middle of the range that the two crystals allow; the search could add or remove atoms at those, as if from a reservoir, and the interface energy includes what that gained; had the two crystals been their only source, with pure elements left over, the same cells would give about 0.0 J/m², or less if those elements reacted in turn", "in its cell the two crystals have mixed, so the interface isn't abrupt: the barrier there is that of the mixed layer found, and not of the contact's own crystal and face, and the interface energy includes the heat of that reaction, as far as this thin cell and short search let it go", "the calculated gap is 0.2 to 0.4 eV narrower than the measured one"]}, "run_times": ["structure search with the learned potential PET-MAD (189 atoms): 851 s on 16 vCPUs (AMD EPYC).", "r²SCAN relaxation in our DFT code (189 atoms): 375 s on 60 vCPUs (AMD EPYC).", "r²SCAN single point in our DFT code (189 atoms): 820 s on 60 vCPUs (AMD EPYC)."]}